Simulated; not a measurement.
{"formula": "Ba2Sr3Ge4", "space_group": "P2_1/c", "property": "electric field gradients and quadrupole couplings", "method": {"name": "r²SCAN", "program": "dft", "known_error": "In our tests on 74 crystals, none a known magnet or with a U, 83 quadrupole couplings lay typically 10% from the measured ones, but small ones can be far off, and in four salts with nearly degenerate d orbitals Fe's Mössbauer splittings were mostly 1.6 to 3 times too large."}, "notes": ["The gradients are for atoms at rest. Vzz is the tensor's principal value of largest size. A coupling is the size of eQVzz/h, for the isotope's tabulated quadrupole moment Q (Stone, IAEA, INDC(NDS)-0833, 2021). A site's number counts its element's sites in the structure's order.", "The gradients are those of the magnetic state, whose order, uneven filling of the orbitals or slight distortion can give a site a gradient or an asymmetry that the structure's symmetry forbids. Where it makes a site's atoms differ, the largest is given. An NQR line leaves out the hyperfine field of that order, which would split it."], "caution": "Some of these results are doubtful; see the notes after them.", "structure": {"cell": {"a": 8.755, "b": 8.502, "c": 8.243, "beta": 103.89}, "sites": [["Ba", "4e", 0.2984, 0.1778, 0.4041], ["Sr", "2a", 0, 0, 0], ["Sr", "4e", 0.2591, 0.6781, 0.244], ["Ge", "4e", 0.0021, 0.6072, 0.8926], ["Ge", "4e", 0.4241, 0.5272, 0.6066]], "relaxed_in": "r²SCAN", "starting_structure": "a calculated one from the Alexandria database"}, "values": {"sites": {"Ba": {"Vzz_1e21_V_per_m2": 10.1, "asymmetry": 0.83, "Vzz_axis": "towards a neighbouring Ge", "isotope": "137Ba", "quadrupole_coupling_size_MHz": 57.7, "highest_NQR_line_MHz": 32.0}, "Sr1": {"Vzz_1e21_V_per_m2": -1.69, "asymmetry": 0.77, "isotope": "87Sr", "quadrupole_coupling_size_MHz": 12.4, "highest_NQR_line_MHz": 1.97}, "Sr2": {"Vzz_1e21_V_per_m2": -3.6, "asymmetry": 0.49, "isotope": "87Sr", "quadrupole_coupling_size_MHz": 26.5, "highest_NQR_line_MHz": 4.34}, "Ge1": {"Vzz_1e21_V_per_m2": -6.14, "asymmetry": 0.91, "isotope": "73Ge", "quadrupole_coupling_size_MHz": 29.1, "highest_NQR_line_MHz": 4.51}, "Ge2": {"Vzz_1e21_V_per_m2": -3.97, "asymmetry": 0.06, "isotope": "73Ge", "quadrupole_coupling_size_MHz": 18.8, "highest_NQR_line_MHz": 3.14}}}, "ground_state": {"method": "r²SCAN", "program": "dft", "energy_above_hull_meV_per_atom": 17, "magnetic_order": "ferromagnetic", "kind_of_order_is_decided_in_this_method": false}, "notes_on_the_results": {"notes": ["At Sr1, Sr2, Ge1 and Ge2, a coarser mesh of k-points may change the gradient by up to a quarter, or by 0.04 × 10²¹ V/m² where it is small.", "Where the asymmetry is near 1, Vzz's sign and axis say little.", "The remaining notes are on the crystal's structure and ground state.", "The magnetic order is undecided, since a rougher run with opposed spins, which are slight within the atomic spheres, ended near or below parallel spins and wasn't followed up. DFT often gives a metal weak moments that the real one lacks, so this one's may not be real."]}, "run_times": {"this_property": ["r²SCAN single point with electric field gradients, 2 runs (18 atoms, spin-polarised): 87 s (150 k-points) and 2.6 min (320 k-points) on 16 vCPUs (AMD EPYC)."]}}